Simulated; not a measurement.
{"series": "ZrO2 with n Gd on cation sites and n F on anion sites, in a cell of 32 formula units, stress-free", "what_changes": "the number n", "about": "These values are gathered from the members' own records, and the series may have further members that aren't given here. A pair of members is compared in the methods that have both. The methods disagree on it if two put it in opposite orders, each by more than any stated margin, and it's otherwise too close to tell if one is within that margin. Signs are counted likewise. A percentage is null where the mean size is within the margin. Agreement between methods doesn't show that they're right.", "quantities": [{"quantity": "the monoclinic (P2₁/c) phase's energy over the polar phase's, in meV per formula unit"}, {"quantity": "the tetragonal (P4₂/nmc) phase's energy over the polar phase's, in meV per formula unit"}, {"quantity": "the polar phase's gap, in eV", "methods_and_checks": ["DFT, from structures that the learned potential PET-MAD proposed. Each semilocal functional has its own relaxations, and any other method is a single point on those of r²SCAN+rVV10. The gap counts a defect's level. The nearest checks against measurements follow. The HSE06 gap, against a film of Hf0.5Zr0.5O2: 6% too high on 1 value (mark 10%). This met our marks."], "agreement": {"margin": 0.03, "all methods": {"on_each_pair's_order": {"agree": 0, "disagree": 0, "too_close_to_tell": 6}}, "r²SCAN against r²SCAN+rVV10": {"on_each_pair's_order": {"agree": 1, "disagree": 0, "too_close_to_tell": 5}, "mean_difference": 0.0025, "mean_absolute_difference_as_percent_of_the_mean_size": 0.1}, "PBEsol against r²SCAN+rVV10": {"on_each_pair's_order": {"agree": 0, "disagree": 0, "too_close_to_tell": 6}, "mean_difference": -0.53, "mean_absolute_difference_as_percent_of_the_mean_size": 12.0}, "LDA against r²SCAN+rVV10": {"on_each_pair's_order": {"agree": 0, "disagree": 0, "too_close_to_tell": 6}, "mean_difference": -0.508, "mean_absolute_difference_as_percent_of_the_mean_size": 11.5}, "HSE06 against r²SCAN+rVV10": {"on_each_pair's_order": {"agree": 0, "disagree": 0, "too_close_to_tell": 6}, "mean_difference": 1.12, "mean_absolute_difference_as_percent_of_the_mean_size": 25.4}}}, {"quantity": "the barrier to uniform reversal by the tetragonal structure, in meV per formula unit"}, {"quantity": "the barrier to uniform reversal across the cation planes, in meV per formula unit"}, {"quantity": "the barrier on the lowest free path found, in meV per formula unit"}, {"quantity": "the polarisation that reverses by the tetragonal structure, in μC/cm²", "methods_and_checks": ["DFT, from structures that the learned potential PET-MAD proposed. Each semilocal functional has its own relaxations, and any other method is a single point on those of r²SCAN+rVV10. The nearest checks against measurements follow, for r²SCAN+rVV10. The polarisation by the tetragonal route, against spontaneous ones inferred from Y-doped HfO2 films: 12% off on 3 values (mark 20%). This met our marks. That polarisation, against √3 times the remanent one of (111) HfO2 films with Ce, Y or Zr: 2.1 times as large on 5 values (mark 20%); the changes are 46% off; 2 of 2 go the right way. This missed our marks. A remanent value counts only the part of a film that is polar and switches."], "agreement": {"margin": 0.3, "all methods": {"on_each_pair's_order": {"agree": 6, "disagree": 0}}, "r²SCAN against r²SCAN+rVV10": {"on_each_pair's_order": {"agree": 6, "disagree": 0}, "mean_difference": -1.92, "mean_absolute_difference_as_percent_of_the_mean_size": 3.8}, "PBEsol against r²SCAN+rVV10": {"on_each_pair's_order": {"agree": 6, "disagree": 0}, "mean_difference": 0.675, "mean_absolute_difference_as_percent_of_the_mean_size": 1.3}, "LDA against r²SCAN+rVV10": {"on_each_pair's_order": {"agree": 6, "disagree": 0}, "mean_difference": 2.42, "mean_absolute_difference_as_percent_of_the_mean_size": 4.8}}}, {"quantity": "the polarisation that reverses across the cation planes, in μC/cm²", "methods_and_checks": ["DFT, from structures that the learned potential PET-MAD proposed. Each semilocal functional has its own relaxations, and any other method is a single point on those of r²SCAN+rVV10. The nearest checks against measurements follow, for r²SCAN+rVV10. The polarisation by the tetragonal route, against spontaneous ones inferred from Y-doped HfO2 films: 12% off on 3 values (mark 20%). This met our marks. That polarisation, against √3 times the remanent one of (111) HfO2 films with Ce, Y or Zr: 2.1 times as large on 5 values (mark 20%); the changes are 46% off; 2 of 2 go the right way. This missed our marks. A remanent value counts only the part of a film that is polar and switches."], "agreement": {"margin": 0.3, "all methods": {"on_each_pair's_order": {"agree": 5, "disagree": 0, "too_close_to_tell": 1}}, "r²SCAN against r²SCAN+rVV10": {"on_each_pair's_order": {"agree": 5, "disagree": 0, "too_close_to_tell": 1}, "mean_difference": 1.35, "mean_absolute_difference_as_percent_of_the_mean_size": 2.1}, "PBEsol against r²SCAN+rVV10": {"on_each_pair's_order": {"agree": 5, "disagree": 0, "too_close_to_tell": 1}, "mean_difference": -0.1, "mean_absolute_difference_as_percent_of_the_mean_size": 0.2}, "LDA against r²SCAN+rVV10": {"on_each_pair's_order": {"agree": 5, "disagree": 0, "too_close_to_tell": 1}, "mean_difference": -0.05, "mean_absolute_difference_as_percent_of_the_mean_size": 0.3}}}]}